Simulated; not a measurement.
{"formula": "Sr3Zn9Al2", "space_group": "Immm", "property": "Bader charges", "method": {"name": "r²SCAN, with Bader's analysis of the density", "program": "our DFT code", "known_error": "In our tests on over 100 crystals, our DFT code's and VASP's mean charges of an element differed by 0.01 e in the median, and by about 0.3 e at most, in perchlorates, where our DFT code's match a calculation with all the electrons."}, "notes": ["Sites are numbered by element in the order of the structure's list, and are given only where an element's atoms differ by 0.05 e or more.", "A Bader charge is not an oxidation state: in a salt it's usually smaller, and in an alloy it also counts how the atoms share the space.", "Our own script averages the atoms' charges, and gives any maximum of the density on a bond between two like atoms of a non-metal or metalloid to those atoms.", "Electrons between the atoms, as in an electride, count as an atom's unless the density has a maximum there."], "values": {"mean_charges_e": {"Sr": 1.32, "Zn": -0.54, "Al": 0.47}, "charges_of_unlike_sites_e": {"Sr1": 1.36, "Sr2": 1.3, "Zn1": -0.48, "Zn2": -0.54, "Zn3": -0.56}, "mean_basin_volumes_Å3": {"Sr": 18.9, "Zn": 21.3, "Al": 16.7}}, "structure": {"cell": {"a": 4.344, "b": 9.862, "c": 13.161}, "sites": [["Sr", "2a", 0, 0, 0], ["Sr", "4i", 0, 0, 0.2953], ["Zn", "2d", 0.5, 0, 0.5], ["Zn", "8l", 0, 0.2846, 0.1249], ["Zn", "8l", 0, 0.3467, 0.3339], ["Al", "4h", 0, 0.1946, 0.5]], "relaxed_in": "r²SCAN", "starting_structure": "a calculated one from the Alexandria database"}, "ground_state": {"method": "r²SCAN", "program": "our DFT code", "energy_above_hull_meV_per_atom": 57, "magnetic_order": "none"}, "run_times": {"this_property": ["Our DFT code, r²SCAN single point with Bader charges (14 atoms, 324 k-points): 19 s on 16 vCPUs (AMD EPYC)."]}}